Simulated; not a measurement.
{"formula": "Sr2CrF6", "space_group": "P4_2/mnm", "property": "phonon spectrum", "method": {"name": "harmonic phonons by finite displacements in r²SCAN+U", "program": "Our DFT code for the forces and phonopy 4.13 for the interpolation, with our own scripts for the force constants and sums", "known_error": "In our tests of r²SCAN, 11 of 136 crystals with a measured structure had an imaginary mode, and in 7 crystals whose lowest mode was at 20i to 73i cm⁻¹, VASP's lay within 9 cm⁻¹ of it."}, "notes": ["The force constants are from frozen waves at 6 distinct wavevectors, on a superlattice that is at least 10 Å across.", "The LO–TO splitting is from Born charges and ε∞ found by perturbation theory in our DFT code with PBEsol+U, on the crystal as relaxed in PBEsol+U, with a U of 2.8 eV on Cr, so the longitudinal modes and the highest frequency are less sure than the rest.", "The optical frequencies at Γ are without the shift of the longitudinal modes.", "The zone's boundary is listed only where a wave doubles the cell.", "The dispersion's lines are in the reciprocal axes of the conventional cell, and run from Γ up to the wave that doubles the primitive cell. A point with * is interpolated, which is least sure for the lowest branches, and can make a real mode imaginary. At ζ = 0 the longitudinal modes have their shift for that direction.", "A negative frequency is an imaginary one.", "The remaining notes are on the crystal's structure and ground state.", "In our tests on five chlorides and bromides, the gap in r²SCAN with a U was up to 1.5 eV too narrow. We have tested no fluoride, whose gap may be several eV too narrow.", "r²SCAN+U can choose the wrong magnetic order, or give one to a crystal that really has none."], "caution": "Some of these results are doubtful; see the notes after them.", "values": {"has_imaginary_modes": true, "most_imaginary_frequency_cm-1": -125, "most_imaginary_at": "Γ", "highest_frequency_cm-1": 476, "optical_frequencies_at_gamma_cm-1": [-125, -125, -33, -33, -2, 76, 76, 82, 82, 84, 87, 109, 109, 109, 144, 150, 159, 159, 160, 160, 173, 176, 179, 196, 199, 199, 208, 219, 219, 236, 236, 259, 259, 271, 282, 292, 302, 304, 304, 312, 312, 356, 358, 371, 397, 406, 406, 408, 415, 428, 444], "highest_longitudinal_frequency_at_gamma_cm-1": 475, "frequencies_at_zone_boundary_cm-1": {"Z": [-125, -125, -30, -30, 35, 35, 43, 43, 49, 49, 83, 83, 85, 85, 117, 117, 123, 123, 141, 141, 151, 151, 165, 165, 189, 189, 205, 205, 214, 214, 216, 216, 236, 236, 259, 259, 276, 276, 304, 304, 312, 312, 326, 326, 368, 368, 401, 401, 406, 406, 423, 423, 438, 438], "M": [-120, -120, -31, -31, 37, 37, 67, 67, 68, 68, 71, 71, 79, 79, 106, 106, 132, 132, 139, 139, 140, 140, 158, 158, 183, 183, 195, 195, 230, 230, 246, 246, 263, 263, 264, 264, 265, 265, 299, 299, 305, 305, 310, 310, 313, 313, 406, 406, 410, 410, 411, 411, 436, 436], "A": [-117, -117, -40, -40, 38, 38, 63, 63, 68, 68, 79, 79, 100, 100, 110, 110, 117, 117, 124, 124, 140, 140, 158, 158, 169, 169, 208, 208, 243, 243, 245, 245, 257, 257, 264, 264, 270, 270, 294, 294, 305, 305, 309, 309, 313, 313, 402, 402, 410, 410, 416, 416, 436, 436], "X": [-70, -70, 53, 53, 65, 65, 79, 79, 84, 84, 89, 89, 94, 94, 107, 107, 117, 117, 120, 120, 139, 139, 162, 162, 197, 197, 203, 203, 205, 205, 227, 227, 251, 251, 260, 260, 266, 266, 300, 300, 303, 303, 340, 340, 346, 346, 372, 372, 390, 390, 433, 433, 461, 461], "R": [-65, -65, 51, 51, 59, 59, 68, 68, 89, 89, 92, 92, 107, 107, 116, 116, 118, 118, 119, 119, 139, 139, 145, 145, 188, 188, 199, 199, 214, 214, 229, 229, 256, 256, 259, 259, 271, 271, 301, 301, 303, 303, 336, 336, 345, 345, 375, 375, 384, 384, 441, 441, 456, 456]}, "dispersion_cm-1": {"(ζ, 0, 0)": {"ζ = 0": [-125, -125, -33, -33, -2, 0, 0, 0, 76, 76, 82, 84, 87, 109, 109, 109, 114, 144, 150, 159, 160, 160, 161, 173, 176, 179, 196, 199, 205, 208, 219, 221, 236, 236, 259, 260, 271, 282, 292, 302, 304, 304, 312, 356, 358, 359, 371, 397, 406, 408, 415, 428, 444, 475], "ζ = 1/4*": [-104, -95, 31, 40, 45, 45, 52, 66, 67, 83, 84, 86, 88, 96, 98, 111, 112, 126, 140, 142, 152, 155, 165, 172, 183, 185, 187, 203, 211, 212, 220, 229, 243, 244, 259, 260, 268, 274, 297, 299, 302, 307, 313, 343, 353, 371, 371, 378, 393, 403, 429, 431, 448, 472], "ζ = 1/2": [-70, -70, 53, 53, 65, 65, 79, 79, 84, 84, 89, 89, 94, 94, 107, 107, 117, 117, 120, 120, 139, 139, 162, 162, 197, 197, 203, 203, 205, 205, 227, 227, 251, 251, 260, 260, 266, 266, 300, 300, 303, 303, 340, 340, 346, 346, 372, 372, 390, 390, 433, 433, 461, 461]}, "(ζ, ζ, 0)": {"ζ = 0": [-125, -125, -33, -33, -2, 0, 0, 0, 76, 76, 82, 84, 87, 109, 109, 109, 114, 144, 150, 159, 160, 160, 161, 173, 176, 179, 196, 199, 205, 208, 219, 221, 236, 236, 259, 260, 271, 282, 292, 302, 304, 304, 312, 356, 358, 359, 371, 397, 406, 408, 415, 428, 444, 475], "ζ = 1/4*": [-118, -72, -33, 29, 43, 46, 60, 74, 78, 82, 82, 85, 97, 101, 101, 102, 116, 126, 132, 135, 144, 159, 160, 164, 176, 184, 190, 209, 213, 222, 222, 241, 248, 252, 259, 261, 265, 270, 297, 300, 306, 308, 309, 314, 349, 360, 381, 383, 405, 409, 410, 429, 442, 469], "ζ = 1/2": [-120, -120, -31, -31, 37, 37, 67, 67, 68, 68, 71, 71, 79, 79, 106, 106, 132, 132, 139, 139, 140, 140, 158, 158, 183, 183, 195, 195, 230, 230, 246, 246, 263, 263, 264, 264, 265, 265, 299, 299, 305, 305, 310, 310, 313, 313, 406, 406, 410, 410, 411, 411, 436, 436]}, "(0, 0, ζ)": {"ζ = 0": [-125, -125, -33, -33, -2, 0, 0, 0, 76, 76, 82, 82, 84, 87, 109, 109, 109, 144, 150, 159, 159, 160, 160, 173, 176, 179, 196, 199, 199, 219, 219, 227, 236, 236, 259, 259, 271, 282, 302, 304, 304, 312, 312, 356, 358, 371, 397, 406, 406, 408, 415, 426, 428, 444], "ζ = 1/4*": [-125, -125, -32, -32, 20, 20, 22, 44, 65, 65, 65, 82, 82, 105, 114, 114, 115, 128, 137, 154, 154, 163, 164, 164, 183, 194, 195, 202, 202, 218, 218, 224, 236, 236, 259, 259, 272, 280, 304, 304, 309, 312, 312, 343, 364, 370, 398, 405, 406, 406, 418, 425, 432, 442], "ζ = 1/2": [-125, -125, -30, -30, 35, 35, 43, 43, 49, 49, 83, 83, 85, 85, 117, 117, 123, 123, 141, 141, 151, 151, 165, 165, 189, 189, 205, 205, 214, 214, 216, 216, 236, 236, 259, 259, 276, 276, 304, 304, 312, 312, 326, 326, 368, 368, 401, 401, 406, 406, 423, 423, 438, 438]}}, "density_of_states": {"bin_width_cm-1": 25, "percent_of_modes": [1, 3, 7, 9, 8, 6, 6, 3, 6, 6, 9, 3, 8, 3, 2, 5, 3, 5, 2, 0], "percent_imaginary": 4.8}, "mean_frequency_cm-1": null, "zero_point_energy_meV_per_atom": null, "vibrational_entropy_J_per_K_mol_atoms": null, "isochoric_heat_capacity_J_per_K_mol_atoms": null}, "structure": {"cell": {"a": 5.215, "c": 11.159}, "sites": [["Sr", "4e", 0, 0, 0.3356], ["Cr", "2a", 0, 0, 0], ["F", "4f", 0.2723, 0.2723, 0], ["F", "8j", 0.3194, 0.3194, 0.344]], "relaxed_in": "r²SCAN+U (U = 1 eV on Cr)", "starting_structure": "a calculated one from the Alexandria database"}, "ground_state": {"method": "r²SCAN+U", "program": "our DFT code", "energy_above_hull_meV_per_atom": 141, "magnetic_order": "ferromagnetic", "kind_of_order_is_decided_in_this_method": false}, "notes_on_the_results": {"notes": ["There are imaginary modes at 6 of the 6 wavevectors that were calculated. The lowest calculated mode is 125i cm⁻¹ at Γ. It has 92% of its kinetic energy on F. F moves furthest. So the crystal would distort at 0 K, unless zero-point motion prevents it. Heat can make such a structure stable, which harmonic phonons can't show.", "The sums over the modes don't count as values, since they need every mode to be real. With every imaginary mode, which is 4.8% of all, taken as a real one of the same size, the sums over the zone give a mean frequency of 212 cm⁻¹, a zero-point energy of 39.3 meV per atom, and at 298 K an entropy of 31.1 and a heat capacity of 22.4 J/(K·mol of atoms). The lowest gap in the spectrum runs from 282 to 292 cm⁻¹.", "The forces are those of its calculated ferromagnetic order at 0 K.", "The remaining notes are on the crystal's structure and ground state.", "The magnetic order is undecided, since the lowest states are too close to rank with confidence.", "The gap depends on the order: in r²SCAN+U and on the same k-points, another state, with opposed spins and no net moment, has a gap that is 0.08 eV wider."]}, "run_times": {"this_property": ["Our DFT code, r²SCAN+U single point (18 atoms, 128 k-points, spin-polarised): 68 s on 4 vCPUs (Intel Xeon).", "Our DFT code, r²SCAN+U single point, 41 runs (spin-polarised): from 19 s (18 atoms, 128 k-points) to 4.0 min (36 atoms, 64 k-points) on 16 vCPUs, summing to 64 min.", "Our DFT code, PBEsol+U single point, 5 runs (18 atoms, spin-polarised): from 13 s (16 k-points, light settings) to 44 s (128 k-points) on 4 vCPUs (Intel Xeon), summing to 1.8 min.", "Our DFT code, PBEsol+U search for the lowest filling of the orbitals, 2 runs (18 atoms, 8 k-points, spin-polarised, light settings): 13 to 39 s each on 4 vCPUs (Intel Xeon).", "Our DFT code, PBEsol+U relaxation (18 atoms, 32 k-points, spin-polarised, 6 steps): 35 s on 4 vCPUs (Intel Xeon).", "Our DFT code, PBEsol+U single point with band energies (18 atoms, 128 k-points, bands at 43 k-points, spin-polarised): 20 s on 16 vCPUs (Intel Xeon).", "Our DFT code, PBEsol+U single point with band energies (18 atoms, 128 k-points, bands at 12 k-points, spin-polarised): 57 s on 4 vCPUs (Intel Xeon).", "Our DFT code, PBEsol+U DFPT permittivity and Born charges with their ground state (18 atoms, 75 k-points, further k-points of its own for the field's response, spin-polarised): 39 s on 16 vCPUs (Intel Xeon).", "phonopy, phonon spectrum and thermal properties from given force constants (18 atoms): 5 s on 4 vCPUs (AMD EPYC).", "phonopy, phonon density of states from given force constants (18 atoms): 2 s on 4 vCPUs (Intel Xeon).", "phonopy, phonon dispersion from given force constants (18 atoms): 3 s on 4 vCPUs (AMD EPYC).", "Together these used 18 vCPU-hours."]}}